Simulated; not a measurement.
{"formula": "Y3CoIn3Sn2", "space_group": "P-62m", "property": "relaxed structure and formation energy", "method": {"name": "r²SCAN", "program": "dft", "known_error": "On magnetic metals in our tests, it missed measured formation enthalpies by 0.08 eV per atom and volumes by 2% on average. Its competing phases and elements may have used any of our builds. Put on one zero, their energies agreed within 0.13 meV per atom in nine of ten, but about one magnetic run in fifty ended in another state."}, "notes": ["A learned potential took the relaxation's first steps, and DFT finished it. No distortion of lower symmetry was looked for, except any that an order of spins or orbitals brings, so the crystal may be unstable against one.", "The values with spin–orbit coupling rest on a further run, with no atom moved and the spins started along c. All the others leave it out.", "The hull is built from a list of measured and predicted phases of these elements, in the same method. Most of those were relaxed by a learned potential and then loosely by DFT, which in a few left the potential's cell as it was.", "In our tests the cohesive energies of 22 transition metals missed by 0.4 eV per atom on average, and a compound carries its elements' errors in proportion.", "The states at the Fermi level are averaged over about 0.1 eV.", "Our list of phases has no other structure of this formula, so none was compared.", "r²SCAN puts the magnetic metals Cr, Fe and Co too low in energy beside many of their compounds, so one that has been made can seem unstable, most of all where that element is among its competing phases. In our tests, the formation energies of CoSb, Co₂P, Zr₂Co, HfCo₂, FeGe, FeSi and Cr₃Si lay about 0.1 to 0.2 eV per atom above measured ones, but those of Pt's alloys with Cr or Fe (CrPt₃, FePt, FePt₃ and Fe₃Pt) lay about as far below. r²SCAN puts grey tin, the reference for Sn, about 0.1 eV per atom too far below white tin, the metal (against the real difference in Mehl et al., arXiv:2010.07168). So a metal's formation energy can be about 0.1 eV too high for each Sn atom, as our fit to measured intermetallics also finds, with a wide scatter. That changes its energy above the hull only where elemental Sn is a competing phase.", "r²SCAN can give a metal moments that are too large, or that the real one lacks, and can choose the wrong order."], "values": {"formation_energy_eV_per_atom": -0.59, "energy_above_hull_meV_per_atom": 24, "cohesive_energy_eV_per_atom": 4.01, "band_gap_eV": 0.0, "states_at_fermi_level_per_eV_per_atom": 0.27, "unenhanced_sommerfeld_coefficient_mJ_per_K2_per_mol_of_atoms": 0.63, "density_g_per_cm3": 7.04, "volume_Å3_per_atom": 23.78, "magnetic_order": "antiferromagnetic", "kind_of_order_is_decided_in_this_method": true, "net_moment_μB_per_formula_unit": 0.0, "formation_energy_with_spin_orbit_eV_per_atom": -0.593, "band_gap_with_spin_orbit_eV": 0.0, "states_at_fermi_level_with_spin_orbit_per_eV_per_atom": 0.26, "dimensions_of_bonding": 3, "is_polar": false, "nearest_neighbours_Å": {"Co–In": 2.79, "Y–Co": 2.9, "In–Sn": 2.97}, "neighbours": {"Y": "1 Co at 2.90 Å, 4 Sn at 3.20 Å and 6 In (4 at 3.33 and 2 at 3.62 Å)", "Co": "6 In at 2.79 Å and 3 Y at 2.90 Å", "In": "2 Co at 2.79 Å, 2 Sn at 2.97 Å, 2 In at 3.04 Å and 6 Y (4 at 3.33 and 2 at 3.62 Å) [distorted cuboctahedron]", "Sn": "3 In at 2.97 Å and 6 Y at 3.20 Å"}, "lowest_mixture_of_other_formulas": [{"formula": "YIn3", "space_group": "Pm-3m", "share_of_atoms": 0.444, "formation_energy_eV_per_atom": -0.528, "structure_is_from": "the Materials Project"}, {"formula": "YSn", "space_group": "Cmcm", "share_of_atoms": 0.444, "formation_energy_eV_per_atom": -0.853, "structure_is_by_analogy": true}, {"formula": "Co", "share_of_atoms": 0.111}], "energy_above_that_mixture_meV_per_atom": 24}, "structure": {"cell": {"a": 7.554, "c": 4.331}, "sites": [["Y", "3f", 0.3839, 0, 0], ["Co", "1a", 0, 0, 0], ["In", "3g", 0.7675, 0, 0.5], ["Sn", "2d", "1/3", "2/3", 0.5]], "relaxed_in": "r²SCAN", "before_relaxation": {"source": "a calculated one from the Alexandria database", "space_group": "P-62m", "cell": {"a": 7.561, "c": 4.34}, "sites": [["Y", "3f", 0.3849, 0, 0], ["Co", "1a", 0, 0, 0], ["In", "3g", 0.7686, 0, 0.5], ["Sn", "2d", "1/3", "2/3", 0.5]]}}, "notes_on_the_results": {"notes": ["The formation energy is relative to hcp Y (ferromagnetic in r²SCAN, unlike the real metal; the moments lower that metal by about 40 meV per Y atom), ferromagnetic fcc Co (lower in r²SCAN than its usual form), tetragonal In and grey Sn.", "Its electrons could fill whole bands, but these overlap the next by at least 1.06 eV."]}, "run_times": {"relaxation_and_ground_state": ["The learned potential PET-OMat, first guess at the structure, which DFT may not use (9 atoms): 9 s on 4 vCPUs (AMD EPYC).", "r²SCAN single point, 8 runs: from 11 s (9 atoms, 200 k-points, light settings) to 65 s (9 atoms, 588 k-points, spin-polarised) on 4 vCPUs (AMD EPYC), summing to 4.5 min.", "r²SCAN single point, 5 runs (spin-polarised): from 28 s (18 atoms, 288 k-points) to 95 s (36 atoms, 144 k-points) on 16 vCPUs (AMD EPYC), summing to 4.5 min.", "r²SCAN relaxation, 3 runs (spin-polarised): from 18 s (9 atoms, 225 k-points, 5 steps) to 96 s (36 atoms, 48 k-points, 4 steps) on 16 vCPUs (AMD EPYC), summing to 2.5 min.", "r²SCAN single point with band energies (18 atoms, 288 k-points, bands at 72 k-points, spin-polarised): 66 s on 16 vCPUs (AMD EPYC).", "r²SCAN single point with density of states (18 atoms, 4×4×4 k-mesh, 8×8×8 k-mesh for the density of states, spin-polarised): 31 s on 16 vCPUs (AMD EPYC).", "r²SCAN+SOC single point with density of states (18 atoms, 4×4×4 k-mesh, 8×8×8 k-mesh for the density of states): 44 s on 16 vCPUs (AMD EPYC).", "Together these used 2.8 vCPU-hours."]}}